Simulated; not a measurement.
{"molecule": "AuMe(C2H4)", "what": "How (ethylene)(methyl)gold ionises, takes up an electron and breaks into ions, in the gas", "formula": "C3H7Au", "ligands": {"Me": "methyl", "C2H4": "ethylene"}, "about": "Each species is calculated as one molecule in vacuum, in its lowest form found. Molecules are chosen to fill series, and some have never been made.", "series": ["The ions of AuMeL (L neutral), in the gas", "Ions by the loss of Me from AuMeL (L neutral), in the gas", "Ions by the loss of L from AuMeL (L neutral), in the gas"], "method": {"program": "PySCF 2.15.1, with density fitting. Our own code converges most of its orbitals, by direct minimisation, moves the atoms, and does some of its sums in a faster order.", "structures": "Relaxed in ωB97X-D3(BJ) and def2-TZVP (def2-SVP on C and H past 12 atoms), with core potentials beyond Kr, and with diffuse s and p functions for an anion. Differences of its forces gave the harmonic vibrations. Hirshfeld's charges and spins rest on spherical, spin-restricted Hartree–Fock atoms in their ground configurations, with fractional fillings.", "search": "A neutral's shapes, conformers and spins were searched with the learned potential OrbMol-v2, and then with DFT. Each ion was relaxed in its likely spins, first in def2-SVP, from the neutral's structure, from forms that the potential proposed and, with up to 8 atoms, from stretched and bent ones. It's the lowest form that any start reached, even if its bonds changed. Other isomers weren't searched for, and may lie lower.", "energies": "Differences of single points on those structures, with all electrons and scalar relativity (X2C), in x2c-TZVPPall with diffuse s, p and d functions (on H, x2c-TZVPall with a diffuse s). Each electronic state is the lowest found in ωB97X-D3(BJ), and the other methods start from it. Open shells are unrestricted, and so is a singlet where that was found to lower it. The main method is ωB97M-V, whose VV10 term is added after convergence, and B2GP-PLYP is a double hybrid. Each species has the spin that is lowest in ωB97M-V, unless all three other functionals put another lower. PBE0, and r²SCAN more so, tend to spread a hole or an extra electron too widely, which makes such ions too stable. An anion counts only if it holds its electron, in ωB97M-V and at its own structure, since the energy of one that doesn't depends on the basis.", "CCSD(T)": "On BHandHLYP's determinant of the same state, in x2c-QZVPPall with diffuse s to f functions (on H, x2c-TZVPPall with diffuse s and p). The empty orbitals are cut to the natural ones with fillings over about 10⁻⁴, and MP2 adds the rest. The valence is correlated, with the outer core of groups 1 to 12 and the filled d shell of groups 13 and 14. It isn't extrapolated to a complete basis.", "shared_terms": "Every method's value includes the same spin–orbit shift, from two-component X2C with Boettger's screening, in a split-valence basis, with 30% exact and 70% non-collinear Slater exchange, whose spin part is scaled where a transition metal's spin would otherwise change. In tests that scaling itself lowered a state by up to 0.14 eV (2% of an ionisation energy), and which states had it isn't recorded. The shift can also miss much of a degenerate level's lowering, which matters most in small radicals of heavy metals. Adiabatic values and thresholds are for 0 K, with the same unscaled zero-point energies. Vertical ones have none. An affinity is positive where the anion lies below the neutral.", "neutrals_whose_search_was_refined_in_PBE0-D3(BJ)_in_dft": ["AuMe(C2H4)", "CH3", "AuMe", "C2H4"]}, "checks_against_measurements": ["On 24 measured vertical ionisation energies of transition metals' compounds (d⁰ and d¹⁰ halides and oxides, metallocenes and two carbonyls), ωB97M-V is off by a mean of 0.22 eV (2.3%), which passes the limit of 5% that was set beforehand, as do its trends. It had no case like this one, so this counts as unchecked.", "On 23 measured adiabatic ionisation energies of transition metals' compounds (small oxides, carbonyls, Cp compounds and three monofluorides), ωB97M-V is off by a mean of 0.22 eV (2.9%), which passes the limit of 5% that was set beforehand, as do its trends. It had no case like this one, so this counts as unchecked.", "On 36 measured adiabatic electron affinities of transition metals' compounds (mostly oxides and carbonyls, with only two halides), ωB97M-V is off by a mean of 0.20 eV (9.8%), which passes the limit of 12% that was set beforehand, as do its trends. It had no case like this one, so this counts as unchecked.", "On 14 measured vertical detachment energies (two thirds of them of metal halides' closed-shell anions), ωB97M-V is off by a mean of 0.13 eV (2.7%), but that is too few to judge. It gave no value for 1 more. Its mean signed error is -2.0%, and its largest is 0.22 eV. Its differences between related molecules are 17% off, and 5 of the 5 that are clearly not zero have the right sign. The other methods' mean errors are PBE0-D3(BJ) 11.1% on 14, r²SCAN-D4 15.0% on 14, B2GP-PLYP-D3(BJ) 5.4% on 14, CCSD(T) 1.2% on 14.", "On 16 measured thresholds of dissociative ionisation (of halomethanes, three hydrides and three carbonyls), ωB97M-V is off by a mean of 0.25 eV (2.1%), which passes the limit of 3% that was set beforehand, as do its trends. It had no case like this one, so this counts as unchecked.", "Vertical affinities and the other thresholds have no check of their own."], "check_of_the_search": "120 of these molecules, of up to 25 atoms, were drawn at random and calculated again from other starts, with twice the search. Of 63 main-group ones, 59 kept their ionisation energies and adiabatic affinity within 0.05 eV (about 0.5% of an ionisation energy), and in 1 a value changed by over 0.2 eV or only one search found the ion. Of 57 with a transition metal, 54 kept their ionisation energies and adiabatic affinity within 0.05 eV (about 0.5% of an ionisation energy), and in none a value changed by over 0.2 eV or only one search found the ion.", "check_in_a_second_code": "Psi4 1.11 repeated ωB97M-V's single points for 56 small molecules drawn at random, from its own first guess and with no search for the electronic state. Of 99 adiabatic ionisation energies and affinities, 88 agree within 0.02 eV (about 0.2% of an ionisation energy, or 1% of an affinity), and 9 differ by over 0.1 eV. In 8 of those Psi4's total energies are the higher, as they would be if it stopped in a higher state. The median difference is 0.3 meV. ", "doubts": ["Some of these results are doubtful; see the notes after them."], "ionisation": {"vertical_ionisation_energy": {"eV": {"ωB97M-V": 8.68, "PBE0-D3(BJ)": 8.7, "r²SCAN-D4": 8.75, "B2GP-PLYP-D3(BJ)": 8.84, "CCSD(T)": 8.91}, "agreement": "They agree on its sign, and span 0.23 eV (3% of ωB97M-V's).", "of_which_eV": {"spin–orbit": 0.0}}, "adiabatic_ionisation_energy": {"eV": {"ωB97M-V": 8.48, "PBE0-D3(BJ)": 8.5, "r²SCAN-D4": 8.54, "B2GP-PLYP-D3(BJ)": 8.61, "CCSD(T)": 8.67}, "agreement": "They agree on its sign, and span 0.19 eV (2% of ωB97M-V's).", "of_which_eV": {"zero-point": -0.06, "spin–orbit": 0.03}}, "the_ion's_relaxation_from_the_neutral's_structure_in_ωB97M-V_eV": -0.17, "the_orbital_that_is_emptied_in_ωB97M-V": {"percent_on": {"C 2p": 50, "Au 6s": 30, "Au 5d": 14}, "rms_radius_Å": 1.7, "without_that_electron_it_is_a": "doublet"}}, "attachment": {"adiabatic_electron_affinity": {"eV": {"ωB97M-V": 0.08, "PBE0-D3(BJ)": 0.18, "r²SCAN-D4": 0.23, "B2GP-PLYP-D3(BJ)": 0.08, "CCSD(T)": 0.12}, "agreement": "They agree on its sign, and span 0.15 eV (188% of ωB97M-V's).", "of_which_eV": {"zero-point": 0.14, "spin–orbit": -0.01}}, "anion's_vertical_detachment_energy": {"eV": {"ωB97M-V": 1.3, "PBE0-D3(BJ)": 1.35, "r²SCAN-D4": 1.37, "B2GP-PLYP-D3(BJ)": 1.24, "CCSD(T)": 1.23}, "agreement": "They agree on its sign, and span 0.14 eV (11% of ωB97M-V's).", "of_which_eV": {"spin–orbit": 0.02}}, "the_extra_electron's_orbital_in_the_relaxed_anion_in_ωB97M-V": {"percent_on": {"C 2p": 82, "Au 6s": 9}, "rms_radius_Å": 2.1, "without_that_electron_it_is_a": "singlet"}, "notes": ["At the neutral's structure, AuMe(C2H4)⁻ isn't bound in these calculations, so no vertical affinity is given.", "With its dipole of 3.5 D in ωB97M-V, the neutral may hold an electron very weakly at its own structure, farther out than these bases reach."]}, "breaking": {"a_threshold_is": "The least energy that an electron has to bring, for two parts at rest in their lowest forms. An ion can appear later than that, since no barrier or rate of breaking is calculated, and attachment happens only at the molecule's resonances, which aren't calculated either. A negative threshold means that the step gives out energy. To break a bond into neutrals or an ion pair, an electron usually has to excite the molecule first, which can take several eV more than the energy given. Only the breaks that are listed were calculated, and another, such as one within a ligand or the loss of H2 or HX, may need less.", "breaks": [{"parts": [{"species": "Au(C2H4)", "name": "(ethylene)gold", "spins": {"Au(C2H4)": "doublet", "Au(C2H4)⁺": "singlet", "Au(C2H4)⁻": "singlet"}, "in_ωB97M-V_eV": {"adiabatic ionisation energy": 6.65, "adiabatic electron affinity, to Au(C2H4)⁻ (as loosely held pieces)": 1.6}, "notes": ["Au(C2H4)⁻ has 2 stretched or broken Au–C bonds (3.87 Å). Without the long bonds, its pieces are Au (Hirshfeld charge -0.85) and C2H4 (Hirshfeld charge -0.15).", "In the search's def2-SVP, the lowest form with the neutral's bonds is a triplet 1.7 eV higher, which may not be a minimum."]}, {"species": "CH3", "name": "methyl radical", "spins": {"CH3": "doublet", "CH3⁺": "singlet", "CH3⁻": "singlet"}, "in_ωB97M-V_eV": {"adiabatic ionisation energy": 9.74, "adiabatic electron affinity": 0.05}}], "thresholds": [{"bond dissociation energy at 0 K": "AuMe(C2H4) → Au(C2H4) + CH3", "eV": {"ωB97M-V": 3.29, "PBE0-D3(BJ)": 3.26, "r²SCAN-D4": 3.2, "B2GP-PLYP-D3(BJ)": 3.3, "CCSD(T)": 3.3}, "agreement": "They agree on its sign, and span 0.10 eV (3% of ωB97M-V's).", "of_which_eV": {"zero-point": -0.2, "spin–orbit": 0.06}}, {"dissociative ionisation": "e⁻ + AuMe(C2H4) → Au(C2H4)⁺ + CH3 + 2 e⁻", "eV": {"ωB97M-V": 9.94, "PBE0-D3(BJ)": 10.02, "r²SCAN-D4": 10.12, "B2GP-PLYP-D3(BJ)": 10.06, "CCSD(T)": 10.11}, "agreement": "They agree on its sign, and span 0.18 eV (2% of ωB97M-V's).", "of_which_eV": {"zero-point": -0.16, "spin–orbit": 0.06}, "dissociation_energy_of_AuMe(C2H4)⁺_into_these_in_ωB97M-V_eV": 1.47}, {"dissociative ionisation": "e⁻ + AuMe(C2H4) → Au(C2H4) + CH3⁺ + 2 e⁻", "eV": {"ωB97M-V": 13.02, "PBE0-D3(BJ)": 13.26, "r²SCAN-D4": 13.35, "B2GP-PLYP-D3(BJ)": 13.07, "CCSD(T)": 13.1}, "agreement": "They agree on its sign, and span 0.33 eV (3% of ωB97M-V's).", "of_which_eV": {"zero-point": -0.16, "spin–orbit": 0.06}, "dissociation_energy_of_AuMe(C2H4)⁺_into_these_in_ωB97M-V_eV": 4.55}, {"dissociative attachment": "e⁻ + AuMe(C2H4) → Au(C2H4)⁻ (as loosely held pieces) + CH3", "eV": {"ωB97M-V": 1.68, "PBE0-D3(BJ)": 1.57, "r²SCAN-D4": 1.53, "B2GP-PLYP-D3(BJ)": 1.49, "CCSD(T)": 1.33}, "agreement": "They agree on its sign, and span 0.35 eV (21% of ωB97M-V's).", "of_which_eV": {"zero-point": -0.24, "spin–orbit": 0.1}, "dissociation_energy_of_AuMe(C2H4)⁻_into_these_in_ωB97M-V_eV": 1.77}, {"dissociative attachment": "e⁻ + AuMe(C2H4) → Au(C2H4) + CH3⁻", "eV": {"ωB97M-V": 3.24, "PBE0-D3(BJ)": 3.34, "r²SCAN-D4": 3.33, "B2GP-PLYP-D3(BJ)": 3.35, "CCSD(T)": 3.24}, "agreement": "They agree on its sign, and span 0.11 eV (3% of ωB97M-V's).", "of_which_eV": {"zero-point": -0.23, "spin–orbit": 0.06}, "dissociation_energy_of_AuMe(C2H4)⁻_into_these_in_ωB97M-V_eV": 3.32}, {"ion pair": "e⁻ + AuMe(C2H4) → Au(C2H4)⁺ + CH3⁻ + e⁻", "eV": {"ωB97M-V": 9.89, "PBE0-D3(BJ)": 10.09, "r²SCAN-D4": 10.25, "B2GP-PLYP-D3(BJ)": 10.11, "CCSD(T)": 10.06}, "agreement": "They agree on its sign, and span 0.36 eV (4% of ωB97M-V's).", "of_which_eV": {"zero-point": -0.19, "spin–orbit": 0.06}}]}, {"parts": [{"species": "AuMe", "name": "methylgold", "spins": {"AuMe": "singlet", "AuMe⁺": "doublet", "AuMe⁻": "doublet"}, "in_ωB97M-V_eV": {"adiabatic ionisation energy": 9.2, "adiabatic electron affinity": 0.57}}, {"species": "C2H4", "name": "ethylene", "spins": {"C2H4": "singlet", "C2H4⁺": "doublet"}, "in_ωB97M-V_eV": {"adiabatic ionisation energy": 10.23}, "notes": ["No form of C2H4⁻ was found that holds its electron and lies less than 1 eV above C2H4, in ωB97X-D3(BJ) and without zero-point energy."]}], "thresholds": [{"bond dissociation energy at 0 K": "AuMe(C2H4) → AuMe + C2H4", "eV": {"ωB97M-V": 1.23, "PBE0-D3(BJ)": 1.26, "r²SCAN-D4": 1.3, "B2GP-PLYP-D3(BJ)": 1.22, "CCSD(T)": 1.14}, "agreement": "They agree on its sign, and span 0.16 eV (13% of ωB97M-V's).", "of_which_eV": {"zero-point": -0.08, "spin–orbit": 0.06}}, {"dissociative ionisation": "e⁻ + AuMe(C2H4) → AuMe⁺ + C2H4 + 2 e⁻", "eV": {"ωB97M-V": 10.43, "PBE0-D3(BJ)": 10.59, "r²SCAN-D4": 10.77, "B2GP-PLYP-D3(BJ)": 10.69, "CCSD(T)": 10.62}, "agreement": "They agree on its sign, and span 0.34 eV (3% of ωB97M-V's).", "of_which_eV": {"zero-point": -0.1, "spin–orbit": 0.03}, "dissociation_energy_of_AuMe(C2H4)⁺_into_these_in_ωB97M-V_eV": 1.95}, {"dissociative ionisation": "e⁻ + AuMe(C2H4) → AuMe + C2H4⁺ + 2 e⁻", "eV": {"ωB97M-V": 11.47, "PBE0-D3(BJ)": 11.47, "r²SCAN-D4": 11.47, "B2GP-PLYP-D3(BJ)": 11.5, "CCSD(T)": 11.61}, "agreement": "They agree on its sign, and span 0.14 eV (1% of ωB97M-V's).", "of_which_eV": {"zero-point": -0.14, "spin–orbit": 0.06}, "dissociation_energy_of_AuMe(C2H4)⁺_into_these_in_ωB97M-V_eV": 2.99}, {"dissociative attachment": "e⁻ + AuMe(C2H4) → AuMe⁻ + C2H4", "eV": {"ωB97M-V": 0.67, "PBE0-D3(BJ)": 0.64, "r²SCAN-D4": 0.63, "B2GP-PLYP-D3(BJ)": 0.67, "CCSD(T)": 0.54}, "agreement": "They agree on its sign, and span 0.13 eV (19% of ωB97M-V's).", "of_which_eV": {"zero-point": -0.13, "spin–orbit": 0.05}, "dissociation_energy_of_AuMe(C2H4)⁻_into_these_in_ωB97M-V_eV": 0.75}, {"ion pair": "e⁻ + AuMe(C2H4) → AuMe⁻ + C2H4⁺ + e⁻", "eV": {"ωB97M-V": 10.9, "PBE0-D3(BJ)": 10.85, "r²SCAN-D4": 10.8, "B2GP-PLYP-D3(BJ)": 10.95, "CCSD(T)": 11.01}, "agreement": "They agree on its sign, and span 0.21 eV (2% of ωB97M-V's).", "of_which_eV": {"zero-point": -0.19, "spin–orbit": 0.05}}]}], "notes": ["In ωB97M-V the lowest dissociative ionisation here is e⁻ + AuMe(C2H4) → Au(C2H4)⁺ + CH3 + 2 e⁻, at 9.94 eV. It's the lowest in the other methods too.", "In ωB97M-V the lowest dissociative attachment here is e⁻ + AuMe(C2H4) → AuMe⁻ + C2H4, at 0.67 eV. It's the lowest in the other methods too."]}, "structures": [{"species": "AuMe(C2H4)", "spin": "singlet", "in_ωB97X-D3(BJ)": {"parts": [{"part": "Au", "count": 1, "Hirshfeld_charge_e": 0.23}, {"part": "Me", "count": 1, "distances_Å": {"Au–C": 2.053}, "Hirshfeld_charge_e": -0.27}, {"part": "C2H4", "count": 1, "distances_Å": {"Au–C": [2.241, 2.242]}, "Hirshfeld_charge_e": 0.03}], "angles_degrees": {"C–Au–C2H4": [180]}, "zero_point_energy_eV": 2.451, "atoms_Å": "Au 0.000 0.000 0.000; C 1.989 0.475 -0.188; H 2.113 1.561 -0.239; H 2.569 0.108 0.663; H 2.408 0.047 -1.102; C -1.920 -1.153 0.079; C -2.214 0.159 0.313; H -2.018 -1.581 -0.913; H -1.782 -1.851 0.897; H -2.554 0.809 -0.486; H -2.318 0.538 1.323"}}, {"species": "AuMe(C2H4)⁺", "spin": "doublet", "⟨S²⟩_in_ωB97M-V": 0.76, "starts_relaxed": {"by the learned potential": 22, "by DFT": 2}, "in_ωB97X-D3(BJ)": {"parts": [{"part": "Au", "count": 1, "Hirshfeld_charge_e": 0.54, "Hirshfeld_spin": 0.38}, {"part": "Me", "count": 1, "distances_Å": {"Au–C": 2.143}, "Hirshfeld_charge_e": 0.18, "Hirshfeld_spin": 0.56}, {"part": "C2H4", "count": 1, "distances_Å": {"Au–C": [2.269, 2.269]}, "Hirshfeld_charge_e": 0.28, "Hirshfeld_spin": 0.06}], "angles_degrees": {"C–Au–C2H4": [178]}, "zero_point_energy_eV": 2.391, "atoms_Å": "Au 0.000 0.000 0.000; C 2.062 0.558 -0.168; H 2.049 1.631 0.013; H 2.499 -0.058 0.618; H 2.268 0.246 -1.193; C -2.179 -0.399 -0.491; C -2.012 -0.609 0.855; H -2.549 0.551 -0.864; H -2.150 -1.229 -1.192; H -2.246 0.172 1.572; H -1.847 -1.608 1.246"}}, {"species": "AuMe(C2H4)⁻", "spin": "doublet", "⟨S²⟩_in_ωB97M-V": 0.76, "starts_relaxed": {"by the learned potential": 18, "by DFT": 2}, "in_ωB97X-D3(BJ)": {"parts": [{"part": "Au", "count": 1, "Hirshfeld_charge_e": 0.0, "Hirshfeld_spin": 0.11}, {"part": "Me", "count": 1, "distances_Å": {"Au–C": 2.096}, "Hirshfeld_charge_e": -0.44, "Hirshfeld_spin": 0.04}, {"part": "C2H4", "count": 1, "distances_Å": {"Au–C": [2.143, 2.909]}, "Hirshfeld_charge_e": -0.56, "Hirshfeld_spin": 0.85}], "angles_degrees": {"C–Au–C2H4": [163]}, "zero_point_energy_eV": 2.307, "atoms_Å": "Au 0.000 0.000 0.000; C 1.958 0.731 -0.152; H 1.993 1.828 -0.082; H 2.604 0.337 0.645; H 2.424 0.454 -1.109; C -2.013 -0.718 0.161; C -2.841 0.453 0.430; H -2.264 -1.215 -0.783; H -2.037 -1.456 0.972; H -3.095 1.134 -0.379; H -2.859 0.886 1.427"}}], "notes_on_the_results": {"doubts": ["ωB97M-V is 0.35 eV from CCSD(T) for e⁻ + AuMe(C2H4) → Au(C2H4)⁻ (as loosely held pieces) + CH3, so the main value is unsure."]}, "run_times": ["ωB97X-D3(BJ) relaxations of a neutral species, with its vibrations, and its single points in four functionals and with spin–orbit coupling, and its ions at that structure, its Hartree–Fock orbitals and its dipole in small fields, in PySCF, 5 runs (4 to 11 atoms): 35 to 840 s each on 4 vCPUs (AMD EPYC).", "CCSD(T) in a quadruple-zeta basis, in PySCF, 5 runs (11 atoms): 274 to 1,117 s each on 16 vCPUs (AMD EPYC, Intel Xeon).", "search over the ions' shapes, conformers and spins, with the learned potential OrbMol-v2, 5 runs (4 to 11 atoms): 14 to 38 s each on 4 vCPUs (AMD EPYC).", "ωB97X-D3(BJ) relaxations of a cation, with its vibrations, and its single points in four functionals and with spin–orbit coupling, in PySCF, 5 runs (4 to 11 atoms): 17 to 897 s each on 4 vCPUs (AMD EPYC, Intel Xeon).", "ωB97X-D3(BJ) relaxations of an anion, with its vibrations, and its single points in four functionals and with spin–orbit coupling, in PySCF, 4 runs (4 to 11 atoms): 29 to 1,246 s each on 4 vCPUs (AMD EPYC, Intel Xeon).", "search over shapes, conformers and spins, with the learned potential OrbMol-v2 (7 atoms): 20 s on 4 vCPUs (AMD EPYC).", "CCSD(T) in a quadruple-zeta basis, in PySCF, 9 runs (5 to 7 atoms): 99 to 429 s each on 8 vCPUs (AMD EPYC, Intel Xeon).", "CCSD(T) in a quadruple-zeta basis, in PySCF, 5 runs (4 to 6 atoms): 9 to 25 s each on 4 vCPUs (AMD EPYC).", "ωB97X-D3(BJ) relaxations of an anion, in PySCF (6 atoms): 246 s on 4 vCPUs (Intel Xeon)."]}